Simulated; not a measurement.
{"formula": "LiAg2(BF4)F2", "space_group": "P1", "property": "refractive index and optical absorption", "method": {"name": "r²SCAN by independent particles, moved to HSE06's gap, without excitons, local fields, phonons or spin–orbit coupling", "program": "dft", "known_error": "In our tests on 54 crystals with direct gaps over 1.2 eV, it missed the refractive index measured below the gap by 3% on average, while Abbe numbers were about a quarter too high, and absorption near the edge was often only half the measured."}, "notes": ["The onsets share the error of HSE06's gap. In our tests on 80 compounds of Cu or Ag, HSE06 missed the measured gap by 0.35 eV on average, and was usually too narrow.", "The remaining notes are on the crystal's structure and ground state.", "r²SCAN puts Cu's and Ag's filled d levels too high, so such a compound's gap is typically 1 to 2 eV too narrow, and can close."], "caution": "The crystal's structure or ground state is in some doubt; see the notes after the results.", "values": {"refractive_index_at_long_wavelengths": 1.56, "electronic_permittivity": 2.43, "refractive_index_at_589_nm": 1.58, "refractive_index_at_589_nm_by_polarisation": {"nearly perpendicular to the ab plane": 1.54, "at 26° from b": 1.59, "at 24° from a": 1.6}, "birefringence_at_long_wavelengths": 0.05, "birefringence_at_589_nm": 0.058, "abbe_number": 41, "onset_of_direct_absorption_at_1_per_μm_eV": 4.05, "onset_above_band_gap_eV": 0.46, "onset_of_direct_absorption_at_10_per_μm_eV": 6.16, "direct_absorption_at_589_nm_per_μm": 0, "efficiency_of_an_ideal_solar_cell_0.5_μm_thick_by_direct_absorption_percent": 0.3}, "structure": {"cell": {"a": 4.406, "b": 4.934, "c": 6.003, "alpha": 78.6, "beta": 82.99, "gamma": 87.92}, "sites": [["Li", "1a", 0, 0, 0], ["Ag", "1a", 0.3687, 0.9288, 0.5041], ["Ag", "1a", 0.8761, 0.5114, 0.5435], ["B", "1a", 0.4643, 0.4665, 0.0605], ["F", "1a", -0.0536, 0.0748, 0.6964], ["F", "1a", 0.3433, 0.2361, 0.0018], ["F", "1a", 0.33, 0.7101, 0.9512], ["F", "1a", 0.404, 0.4466, 0.3005], ["F", "1a", 0.778, 0.4705, 0.9962], ["F", "1a", 0.8218, 0.8952, 0.2942]], "relaxed_in": "r²SCAN", "starting_structure": "a calculated one from the Alexandria database"}, "ground_state": {"method": "r²SCAN", "program": "dft", "energy_above_hull_meV_per_atom": 55, "magnetic_order": "none"}, "notes_on_the_results": {"notes": ["Every transition is moved up by 1.39 eV, which makes the least direct gap 3.59 eV, as in HSE06. That is also its band gap.", "The transition across r²SCAN's least direct gap, at Γ, is weak: its Kane energy 2|p|²/m is 0.06 eV, as a mean over polarisations. No transition at that point up to 3.0 eV higher has a mean Kane energy of 1 eV.", "Direct absorption that is under 1 per μm, but can still matter in a thick piece, begins at the least direct gap of 3.59 eV.", "Some polarisation reaches 1 per μm at 3.67 eV, and at 4.38 eV all of them do, a spread of 0.71 eV. The first polarisation lies at 14° from b and the last at 22° from c, 89° apart.", "Up to 11 eV, the mean ε₂, smoothed by 0.1 eV, has peaks of 0.64 at 6.4 eV and 1.5 at 9.1 eV.", "The remaining notes are on the crystal's structure and ground state.", "The crystal's relaxation moved far from the starting structure."]}, "run_times": {"this_property": ["HSE06 single point with band energies (10 atoms, 75 k-points, bands at 7 k-points): 26 s on 16 vCPUs (Intel Xeon).", "r²SCAN single point with independent-particle optics (10 atoms, 144 k-points, 72 bands, k·p interpolation between the k-points): 55 s on 4 vCPUs (Intel Xeon).", "r²SCAN single point with independent-particle optics (10 atoms, 144 k-points, 1 k-point for the optics, 15 empty bands): 39 s on 4 vCPUs (Intel Xeon).", "Together these used 13 vCPU-minutes."]}}